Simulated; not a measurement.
{"defect": "a vacancy of O", "place": "7.4 Å from the electrode's outer plane at interface 1, in the amorphous Ta₂O₅", "stack": "amorphous Ta₂O₅ between TiN(001) electrodes", "series": ["A vacancy of O, in a stack of amorphous Ta₂O₅ between TiN(001) electrodes, by its depth"], "model": "The clean cell has 270 atoms and an area of 116 Å², with sides of 10.8 and 10.8 Å. It repeats the electrode and the oxide with no vacuum, so it's a shorted capacitor with two interfaces, whose outer planes of metal are 18.3 Å apart. The electrode is 5 atomic planes of rock-salt TiN(001). It has r²SCAN's lattice. The oxide has its exact formula, with no further oxygen for the electrode. So thin a glass lies partly in layers along the electrodes. The learned potential PET-MAD melted the oxide and cooled it over 19 ps to its bulk's density, with springs that kept the electrode whole and the layers from mixing. r²SCAN took the lowest of 3 such stacks, tried 28 local disturbances on it (none of the last round lowered it by over 0.06 eV), and relaxed its atoms and period. It is one model, and a real interface has many structures. A barrier comes from a straight line through the oxide's inner potentials, extended towards the metal, though in a glass they can bend. ", "method": "Plane-wave PAW DFT, with waves that fade out about a cutoff of 510 eV and end at 561, a shifted 2×2×1 k-mesh and 0.2 eV of Gaussian smearing, extrapolated to none. The meta-GGA r²SCAN and the screened hybrid HSE06 each relaxed all the atoms, and the meta-GGA LAK is a single point on r²SCAN's structures. Each functional's last run had a search for lower electronic states, and a free spin unless a note says otherwise. A hybrid gives the oxide the widest gap of these, and is the least suited to the metal. The learned potential PET-MAD relaxed 8 starts at this site. r²SCAN relaxed 2 of the resulting forms and the unrelaxed site, and then the lowest with its ions moved as for a higher and a lower charge. HSE06 began from r²SCAN's lowest, from any near rival of another charge, from the unrelaxed site, and with those moves if a level lay near the Fermi level. Before r²SCAN's lowest form was chosen, another learned potential relaxed 64 distortions of the best so far, and r²SCAN relaxed 3 of the new forms that it gave. The lattice is the clean stack's. Every formation energy includes r²SCAN's step to a 4×4×1 mesh, which is +0.00 eV. The oxide's band edges are its bulk's in the same functional, lined up by the potential at its inner atoms. A glass's lie in the tails of its bands. The cell is neutral, so any charge on the defect comes from the electrodes, whose Fermi level sets it. Every value is for this cell's 8.6 × 10¹³ defects per cm², with no correction to a lone defect. Inside the oxide that density favours smaller charges, lowers a positive defect's levels and raises a negative one's. No value has vibrations or temperature.", "known_errors": "Against 10 measured barriers for electrons, in stacks with stoichiometric interfaces, HSE06 was 1.34 eV off on average (42% of their size), mostly too low. That failed our check, as it did no better between like cases than predicting no change. Against 8 measured barriers for electrons, in stacks with oxidised interfaces, HSE06 was 0.80 eV off on average (25% of their size), mostly too low. That failed our check, as it did no better between like cases than predicting no change. A defect's shift of the barrier had the measured sign in 9 of 9 cases in HSE06, as a median over sites, though 7 of those medians were under 0.1 eV. No formation energy or size of a shift was checked. Where this model's barriers differ from a real gate's, a defect inside the oxide can take another charge there, and its energy differs by about its charge times that. In r²SCAN, doubling the cell's area (at one k-point) lowered the formation energies of charged defects inside the oxide by 0.07 to 0.21 eV in HfO₂ (four cases, averaging 3.5% of their mean size) and by 0.4 to 0.5 eV in SiO₂ (three, 23%). It moved two in amorphous Al₂O₃ by −0.1 and +0.7 eV, the second of which had rebuilt the small cell's glass, and two at an interface by up to 0.06 eV. A harder search, from other random starts, agreed within 0.02 eV in 22 of 23 sampled cases, and lowered one O vacancy in a glass by 1.4 eV (23%). Both used only PET-MAD. Further starts from another learned potential lowered 5 of 50 cases by over 0.1 eV, by a median of 0.4 eV (19%) and up to 4.8, and the method says whether this case had those. No search annealed, so a lower form can still be missed, above all in a glass.", "notes": ["In LAK and r²SCAN the oxide's inner atoms hold a little charge at the Fermi level, in the tails of the electrode's states or in states of their own.", "In HSE06 the spins of far atoms differ from the clean stack's, which adds noise to that energy."], "conventions": "A formation energy exchanges atoms with O₂ molecules. Edges and peaks count from the Fermi level, and the near atoms' places from the defect, with z rising through the oxide from interface 1 to 2. The barrier runs from the Fermi level to the oxide's conduction edge, and HSE06's is for its own relaxed stack. The bands' shift fades towards a far electrode because the two are shorted. A peak is one in the density of Kohn–Sham states on the oxide's atoms near the defect, between −5 and +2.8 eV, and isn't a charge transition level. An orbital of both spins that lay wholly on those atoms would count as two states. The defect's charge state counts from the clean site, and is inferred from the count of electrons, the spin and the electrode's gain of Bader electrons, where those agree. Other charge states are given if they were found within 0.7 eV in r²SCAN, or 0.35 in HSE06. The electrode's gain is a tenth to four fifths of the charge, since the oxide's polarisation offsets part of it, and its outer layer can take part. The energy of moving this site's O atom elsewhere is the vacancy's formation energy plus that of the O in its new place, in a separate cell with r²SCAN's structure, so the two don't interact. A negative scavenging energy means that the electrode's interior would take it. An O that is added at the interface often takes another's site and pushes that one along it or into the oxide, so its energy depends on this model's structure.", "the_site_in_the_clean_stack_in_r²SCAN": [{"atom": "O158", "bonds_angstrom": ["Ta 1.89", "Ta 1.93"], "bader_charge": -1.17}], "formation_energy_eV": {"HSE06": 5.92, "LAK": 5.98, "r²SCAN": 6.13}, "inferred_charge_state": {"HSE06": "0", "LAK": "0", "r²SCAN": "0"}, "other_charge_states_found_eV_higher": {"HSE06": {"+1": 0.23}, "LAK": {"+1": 0.51}, "r²SCAN": {"+1": 0.21}}, "scavenging_energies_eV": {"on an inner site of the electrode's N, which is pushed towards the interface or into it": {"HSE06": 6.8, "LAK": 6.53, "r²SCAN": 6.62}, "in a vacancy of N that the electrode already has": {"HSE06": 1.75, "LAK": 1.36, "r²SCAN": 1.41}}, "electron_barrier_of_the_clean_interface_eV": {"HSE06": 0.63, "LAK": 0.4, "r²SCAN": 0.38}, "agreement_of_the_functionals": {"formation_energy": "the same sign in all, with a spread of 0.21 eV, or 3% of its mean size"}, "relaxed_structure": {"HSE06": {"bonds_angstrom": {"Ta141": {"O210": 1.92, "O155": 1.96, "O131": 1.97, "O257": 2.09, "O200": 2.19}, "Ta135": {"O134": 1.85, "O252": 1.9, "O250": 2.0, "O193": 2.07, "O267": 2.22}}, "distances_across_the_vacancy_angstrom": {"Ta141–Ta135": {"now": 4.05, "clean": 3.7}}, "largest_move_of_a_host_atom_angstrom": {"within 5 Å": 0.27, "beyond": 0.19}, "near_atoms_angstrom": {"Ta141": [-0.2, 1.8, -1.01], "Ta135": [-0.77, -1.55, 1.19], "O252": [-0.7, -2.21, -0.59], "O200": [1.92, 1.38, -0.62], "O134": [-2.24, -0.43, 1.0], "O209": [0.7, 1.54, 1.83], "O155": [-1.96, 2.1, -0.19], "O257": [-1.67, 1.02, -2.27], "O267": [1.24, -2.36, 1.69], "O193": [-0.61, -0.65, 3.04], "O263": [2.86, -0.5, 1.32], "Ta231": [2.57, 1.31, 1.46], "O131": [0.51, 1.93, -2.85], "O163": [2.64, -2.14, -0.89], "O210": [0.49, 3.52, -0.52], "O142": [-1.89, 1.96, 2.48], "Ta153": [-3.23, 1.19, 1.45], "O250": [-0.95, -3.34, 2.07]}}, "r²SCAN": {"bonds_angstrom": {"Ta141": {"O210": 1.93, "O155": 1.97, "O131": 1.97, "O257": 2.08, "O200": 2.2}, "Ta135": {"O134": 1.85, "O252": 1.9, "O250": 2.0, "O193": 2.06, "O267": 2.23}}, "distances_across_the_vacancy_angstrom": {"Ta141–Ta135": {"now": 3.95, "clean": 3.7}}, "largest_move_of_a_host_atom_angstrom": {"within 5 Å": 0.27, "beyond": 0.18}}}, "other_minima_without_the_electronic_search": {"HSE06": [{"eV_higher": 0.23, "spin_in_the_oxide_muB": 0.9}, {"eV_higher": 0.28, "spin_in_the_oxide_muB": 1.0}], "r²SCAN": [{"eV_higher": 0.13}, {"eV_higher": 0.16, "spin_in_the_oxide_muB": 1.7}, {"eV_higher": 0.21, "spin_in_the_oxide_muB": 0.9}, {"eV_higher": 0.3, "spin_in_the_oxide_muB": 1.0}]}, "electrons": {"HSE06": {"oxide_edges_nearest_the_defect_in_the_clean_stack_eV": {"valence": -4.04, "conduction": 0.74}, "those_edges_as_the_layer_of_defects_shifts_them_eV": {"valence": -4.07, "conduction": 0.71}, "peaks_that_it_adds_in_that_gap": [{"eV": -1.02, "state": "filled", "states_on_the_near_atoms": 1.4, "mostly_on": ["Ta135", "Ta141"]}], "bader_electrons_gained_by_the_electrode": -0.02, "bader_charges": {"Ta141": 2.6, "Ta135": 2.63}, "their_changes_from_the_clean_stack": {"Ta141": -0.51, "Ta135": -0.49}, "spin_on_the_near_atoms_muB": 0.01, "shift_of_the_oxide's_bands_eV_by_distance_from_that_interface": {"4 Å": -0.02, "7 Å": -0.05, "10 Å": -0.03, "12 Å": -0.04, "14 Å": -0.01}}, "LAK": {"oxide_edges_nearest_the_defect_in_the_clean_stack_eV": {"valence": -3.42, "conduction": 0.49}, "those_edges_as_the_layer_of_defects_shifts_them_eV": {"valence": -3.45, "conduction": 0.47}, "peaks_that_it_adds_in_that_gap": [{"eV": -0.82, "state": "filled", "states_on_the_near_atoms": 1.7, "mostly_on": ["Ta141", "Ta135"]}], "bader_electrons_gained_by_the_electrode": 0.01, "bader_charges": {"Ta141": 2.59, "Ta135": 2.64}, "their_changes_from_the_clean_stack": {"Ta141": -0.53, "Ta135": -0.5}, "spin_on_the_near_atoms_muB": 0.0, "shift_of_the_oxide's_bands_eV_by_distance_from_that_interface": {"4 Å": 0.0, "7 Å": -0.03, "10 Å": -0.02, "12 Å": 0.0, "14 Å": 0.0}}, "r²SCAN": {"oxide_edges_nearest_the_defect_in_the_clean_stack_eV": {"valence": -3.25, "conduction": 0.47}, "those_edges_as_the_layer_of_defects_shifts_them_eV": {"valence": -3.28, "conduction": 0.44}, "peaks_that_it_adds_in_that_gap": [{"eV": -0.63, "state": "filled", "states_on_the_near_atoms": 1.7, "mostly_on": ["Ta141", "Ta135"]}], "bader_electrons_gained_by_the_electrode": 0.01, "bader_charges": {"Ta141": 2.53, "Ta135": 2.6}, "their_changes_from_the_clean_stack": {"Ta141": -0.51, "Ta135": -0.47}, "spin_on_the_near_atoms_muB": 0.02, "shift_of_the_oxide's_bands_eV_by_distance_from_that_interface": {"4 Å": 0.0, "7 Å": -0.04, "10 Å": -0.03, "12 Å": -0.02, "14 Å": 0.0}}}, "run_times": ["search of the defect's forms with the learned potential PET-MAD, 5 runs (269 to 271 atoms): 127 to 687 s each on 16 vCPUs (Intel Xeon).", "relaxation with r²SCAN, 17 runs (269 to 271 atoms): 133 to 3,360 s each on 16 vCPUs (AMD EPYC, AMD EPYC 9755, Intel Xeon, Intel Xeon 6975P-C, Intel Xeon Platinum 8259CL).", "single point with r²SCAN, 13 runs (269 to 271 atoms): 274 to 2,428 s each on 32 vCPUs (AMD EPYC, AMD EPYC 9755, Intel Xeon).", "relaxation with r²SCAN, 9 runs (269 atoms): 730 to 2,940 s each on 32 vCPUs (AMD EPYC, Intel Xeon).", "relaxations with a learned potential, and not DFT, 5 runs (269 to 271 atoms): 8 to 17 s each on one shared H100.", "single point with r²SCAN, 2 runs (269 atoms): 43 to 48 s each on one H100.", "single point with HSE06 (270 atoms): 236 s on one H200.", "relaxation with HSE06 (270 atoms): 2,590 s on 32 vCPUs (Intel Xeon).", "run in the DFT code that needed a larger machine, 4 runs (269 to 271 atoms): 1,549 to 6,436 s each on 60 vCPUs (AMD EPYC, Intel Xeon).", "single point with HSE06, 7 runs (269 to 271 atoms): 221 to 610 s each on one H100.", "relaxation with HSE06, 5 runs (269 atoms): 59 to 512 s each on one H100.", "single point with LAK, 5 runs (269 to 271 atoms): 605 to 2,127 s each on 32 vCPUs (AMD EPYC, AMD EPYC 9755, Intel Xeon).", "single point with LAK, 3 runs (269 atoms): 44 to 51 s each on one H100.", "survey of an interstitial's places with the learned potential PET-MAD, 2 runs (271 atoms): 80 to 199 s each on 16 vCPUs (Intel Xeon).", "single point with PBEsol, 5 runs (269 to 271 atoms): 385 to 1,774 s each on 32 vCPUs (AMD EPYC, Intel Xeon)."]}